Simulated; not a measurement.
{"film": "amorphous In–Ga–Zn oxide (In:Ga:Zn = 3:2:1)", "defect": "one added H", "method": "Plane-wave PAW DFT in VASP 6.6.1, with the potentials In_d, Ga_d_GW, Zn, O and H, at 450 eV, in a periodic amorphous cell of about 72 metal atoms, made self-consistent at the one k-point (¼, ¼, ¼). Each run begins with a rough one in PBEsol, which in a charged cell gives a BRMIX warning, as it starts from neutral atoms. Every run is a single point at a structure that r²SCAN relaxed in our DFT code, in a cell that a learned potential had quenched. A defect's structure is a minimum from a search about one site. It needn't be the lowest there, nor its charge the stable one. The cell has one defect for about 100 O, and a uniform background cancels any charge. Its O are matched to the perfect film's by the least movement, which also names any vacant site, and a distance from the defect is from the nearest of that site and its H. r²SCAN and LAK are meta-GGAs, and HSE06 is a screened hybrid. A quadrupole coupling, as NMR sees it, is C_Q = eQV_zz/h, where V_zz is the largest principal value in size of the electric field gradient at the nucleus, with the atoms at rest and no spin. η is that tensor's asymmetry, from 0 to 1, and near 1 the sign of C_Q means little. Q is 2.85783 for ²H, −25.58 for ¹⁷O, 772 for ¹¹⁵In, 107 for ⁷¹Ga and 122 for ⁶⁷Zn, in mb (Pyykkö, Mol. Phys. 116, 1328, 2018), the last good to 8%. The cores are frozen, so their polarisation is left out. The atoms described are any H, any hydroxyl's O, the nearest metal to any H on metal and, where electrons are trapped, the nearby metal or pair of metals whose spheres gain most s electrons in r²SCAN. Beside an H, those must also match the metals that hold the electrons in our DFT code. If that leaves no O or no metal, the most changed one is added, which is that within 4 Å whose 1s level the defect moves most, up or down. In, Ga and Zn count as bonded to O within 2.65, 2.35 and 2.5 Å, and to H within 2.45, 2.2 and 2.25, and H to O within 1.3.", "film's_making": "The film is modelled by 8 cubic, periodic and stoichiometric cells of 174 atoms, with no surface and no hydrogen of their own. A learned potential cooled each from a melt, at 10 K/ps from 1,900 to 700 K, at no pressure. r²SCAN relaxed the cells to zero pressure, though a cube keeps a shear stress of about 1 GPa, and aged them: it put a vacancy (neutral, and +2) or a proton at each O, or a hydride beside each metal atom, relaxed, undid that and relaxed again, and kept any form that was over 0.04 eV lower with no O–O or metal–metal bond. A wider search can still find lower ones. A sputtered or ALD film isn't made so, and its structure may differ.", "known_errors": "Against PySCF's r²SCAN with all electrons in 11 small molecules, the gradients at In, Ga and Zn were on average 10 to 12% too small with the usual potentials, and 2 to 4% with semicore ones, which free the next s and p shells. With either they were about 4% too small at O, and 3% too large at H. In four cells of amorphous InGaZnO₄, semicore potentials raised In's by 10%, Ga's by 9% and Zn's by 4%. No value here is corrected for that. In five defects' cells with the usual potentials, a cutoff of 600 eV or four k-points moved an element's in r²SCAN by under 1% on average. No larger cell was tried, and no second code has repeated a film.", "lab_check": "Against seven measured couplings of Zn, Ga and O in crystalline oxides and hydroxides, r²SCAN's median miss was 20%, which misses our bar of 15%, LAK's 20% and HSE06's 18%. r²SCAN's were 20 to 26% too small at three Ga, 43% at the one Zn, and up to 17% too large at three O. With semicore potentials, which we tried afterwards, its median miss was 18%. We found none at In or H, or in a film.", "series": "Quadrupole couplings: added H atoms in amorphous In–Ga–Zn oxide (In:Ga:Zn = 3:2:1)", "cell": {"name": "cell 8, site 107", "atoms_with_no_defect": "In36 Ga24 Zn12 O102", "side_Å": 13.08, "film's_density_g/cm³": 6.15}, "charge": "−1", "hydrogen_is": "H on metal", "atoms_within_4_Å_of_the_defect_or_described_below,_by_their_numbers_in_this_cell,_xyz_in_Å": "H 174: 0.00 0.00 0.00; Zn 64: 0.99 1.27 -0.55; Zn 65: -0.88 -0.83 1.36; O 154: 0.57 -2.21 1.16; O 131: 0.01 1.18 -2.35; O 149: 0.01 2.69 0.56; O 117: -2.49 0.87 1.02; O 105: -0.17 0.42 2.82; O 107: -2.30 -1.80 0.09; O 73: 2.81 0.99 0.23; Ga 58: 0.17 2.11 2.28; Zn 70: -1.85 2.51 -0.12; Ga 57: 1.24 -2.87 -0.41; O 87: 0.12 -2.55 -1.97; In 33: 0.22 -0.73 -3.16; In 17: -3.23 -0.12 -0.75; O 89: -2.13 -0.96 -2.49; Ga 54: -1.80 -2.68 -1.47; O 125: 1.81 2.96 -1.46; Ga 48: 3.72 -0.64 0.12; Ga 38: 1.83 -2.20 2.51; O 137: 2.99 -2.29 -0.63; O 94: 3.14 -1.07 1.98; O 104: 2.16 -0.05 -3.21; O 145: -3.05 1.77 -1.62; O 141: -1.95 -1.97 2.79", "about_this_form": ["This form came from a search for H on metal, which usually isn't the lowest at this charge: in r²SCAN a hydroxyl beside a metal–metal bond is often lower."], "nuclei": [{"nucleus": "²H of atom 174", "is": "an H on metal", "neighbours_(and_how_many_O_each_metal_has)": "Zn at 1.70 Å (4 O), Zn at 1.82 Å (5 O); nearest O at 2.56 and 2.63 Å", "C_Q_MHz": {"r²SCAN": 0.059, "LAK": 0.06, "HSE06": 0.062}, "η": {"r²SCAN": 0.13, "LAK": 0.13, "HSE06": 0.13}}, {"nucleus": "¹⁷O of atom 125", "is": "the most changed O within 4 Å", "neighbours_(and_how_many_O_each_metal_has)": "Zn at 2.09 Å (4 O), In at 2.10 Å (7 O), In at 2.13 Å (5 O), In at 2.14 Å (6 O)", "from_the_defect_Å": 3.76, "in_the_perfect_film": "Zn at 1.97 Å (4 O), In at 2.08 Å (6 O), In at 2.15 Å (6 O), In at 2.17 Å (6 O)", "moved_from_there_Å": 0.16, "in_the_perfect_film_in_r²SCAN": {"C_Q_MHz": 2.83, "η": 0.95}, "C_Q_MHz": {"r²SCAN": 2.7, "LAK": 2.51, "HSE06": 2.84}, "η": {"r²SCAN": 0.79, "LAK": 0.83, "HSE06": 0.8}}, {"nucleus": "⁶⁷Zn of atom 64", "is": "the nearest metal to an H on metal", "neighbours": "O at 2.00, 2.05, 2.06 and 2.09 Å; H at 1.70 Å; nearest metal Ga at 3.07 Å", "from_the_defect_Å": 1.7, "in_the_perfect_film": "O at 1.90, 1.93, 1.97 and 2.03 Å; nearest metal In at 3.08 Å", "moved_from_there_Å": 0.28, "in_the_perfect_film_in_r²SCAN": {"C_Q_MHz": -22.1, "η": 0.31}, "C_Q_MHz": {"r²SCAN": 17.4, "LAK": 18.0, "HSE06": 18.0}, "η": {"r²SCAN": 0.52, "LAK": 0.53, "HSE06": 0.56}}], "other_atoms_within_4_Å": {"columns": "the atom (and its neighbours), its distance from the defect in Å, C_Q in MHz in the perfect film in r²SCAN, the same here in r²SCAN, LAK and HSE06, and η here in r²SCAN", "rows": ["Zn 65 (5 O and 1 H, was 5 O) 1.82 10.8 5.1 5.3 5.2 0.18", "O 154 (Ga2Zn) 2.56 5.73 5.58 5.25 5.78 0.51", "O 131 (In3Zn, was In2Zn) 2.63 3.91 2.00 1.84 2.09 0.85", "O 149 (InGaZn2) 2.75 -2.86 -3.11 -2.99 -3.30 0.33", "O 117 (InGaZn2) 2.83 -4.08 -4.37 -4.19 -4.55 0.34", "O 105 (Ga2Zn) 2.86 5.24 5.13 4.75 5.36 0.61", "O 107 (InGaZn2) 2.92 1.40 1.64 1.54 1.79 0.60", "O 73 (Ga2Zn) 2.99 6.37 6.07 5.72 6.25 0.52", "Ga 58 (4 O) 3.12 14.3 -15.8 -15.9 -16.6 0.98", "Zn 70 (5 O) 3.12 8.8 -7.4 -7.5 -7.7 0.87", "Ga 57 (4 O) 3.15 8.1 10.5 10.5 11.0 0.71", "O 87 (In2Ga2) 3.22 2.76 3.02 2.87 3.12 0.40", "In 33 (5 O) 3.25 -126 152 150 161 0.96", "In 17 (5 O) 3.32 174 170 169 178 0.86", "O 89 (In2Ga2) 3.41 3.97 3.48 3.32 3.60 0.88", "Ga 54 (5 O) 3.55 -7.5 -6.2 -6.2 -6.5 0.76", "Ga 48 (5 O) 3.77 8.0 9.5 9.4 9.8 0.56", "Ga 38 (4 O) 3.81 14.8 10.9 -10.8 -11.3 0.99", "O 137 (Ga2Zn) 3.82 5.60 5.77 5.40 6.00 0.64", "O 94 (Ga2Zn) 3.86 5.29 5.03 4.68 5.20 0.55", "O 104 (In3) 3.87 5.85 5.75 5.27 6.05 0.39", "O 145 (In2GaZn) 3.88 -2.78 -2.69 -2.52 -2.82 0.77", "O 141 (GaZn3) 3.93 -2.15 -2.14 -2.09 -2.26 0.61"]}, "run_times": ["r²SCAN ground state, with core levels and field gradients, in VASP, 2 runs (174 to 175 atoms): 703 to 912 s each on 16 vCPUs (AMD EPYC, Intel Xeon).", "LAK ground state, with core levels and field gradients, in VASP (175 atoms): 744 s on 16 vCPUs (AMD EPYC).", "HSE06 ground state, with core levels and field gradients, in VASP (175 atoms): 3,488 s on 16 vCPUs (AMD EPYC)."]}